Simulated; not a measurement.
{"formula": "Ca3Mn2Cu2Sb4", "space_group": "P-3m1", "property": "magnetic moments under pressure", "method": {"name": "r²SCAN, from cells of slightly less and more volume with the shape and atoms relaxed, at 0 K", "program": "dft", "known_error": "In our tests of r²SCAN on three strongly magnetic metals, the net moment's fall with pressure was within 12% of the measured one in two of them, but three times too small in YFe₂, and in 29 crystals whose d ln m/d ln V was 1 or more, another meta-GGA found no magnetic order in half, and typically differed by a factor of two in the rest."}, "notes": ["The values leave out spin–orbit coupling.", "The remaining notes are on the crystal's structure and ground state.", "r²SCAN can give a metal moments that are too large, or that the real one lacks, and can choose the wrong order."], "caution": "The crystal's structure or ground state is in some doubt; see the notes after the results.", "values": {"log_moment_slope_with_log_volume": 0.19, "hydrostatic_bulk_modulus_GPa": 51.4}, "structure": {"cell": {"a": 4.462, "c": 15.733}, "sites": [["Ca", "1a", 0, 0, 0], ["Ca", "2c", 0, 0, 0.2608], ["Mn", "2d", "1/3", "2/3", 0.4448], ["Cu", "2d", "1/3", "2/3", 0.8673], ["Sb", "2d", "1/3", "2/3", 0.1303], ["Sb", "2d", "1/3", "2/3", 0.6176]], "relaxed_in": "r²SCAN", "starting_structure": "a calculated one from the Alexandria database"}, "ground_state": {"method": "r²SCAN", "program": "dft", "energy_above_hull_meV_per_atom": 1, "magnetic_order": "antiferromagnetic"}, "notes_on_the_results": {"notes": ["With 2% less and more volume (steps of 0.02 in ln V), and the shape and atoms relaxed, in the same magnetic order, the pressure changes by +1.07 and −0.99 GPa, which is a bulk modulus of 51.4 GPa. Each 1% of volume changes a by 0.25% and c by 0.49%.", "The integral of the spin density's size, which is 0.86 μB per atom, changes by −0.39% when squeezed and by +0.38% when stretched, so d ln m/d ln V is 0.19.", "The remaining notes are on the crystal's structure and ground state.", "The ground state's bands, in r²SCAN, touch or overlap only slightly, and that functional can close a real gap.", "Spin–orbit coupling takes the ground state's density of states at the Fermi level from 0.03 to 0.08 per eV per atom."]}, "run_times": {"this_property": ["r²SCAN relaxation in a fixed cell, 5 runs (22 atoms, 225 k-points, spin-polarised): from 41 s (1 step) to 77 s (4 steps) on 16 vCPUs (Intel Xeon), summing to 5.0 min."]}}